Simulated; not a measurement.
{"formula": "SrIr2", "space_group": "Fd-3m", "property": "phonon-limited electrical resistivity", "method": {"name": "An attempt at harmonic phonons and their coupling to the electrons by linear response in r²SCAN, without spin–orbit coupling", "program": "dft", "known_error": "In our tests, several metals that have been made had an imaginary phonon in PBEsol, and of the 48 that didn't, three had one in r²SCAN."}, "notes": ["The run wasn't on the structure given, but on the one to which it relaxes again in r²SCAN without moments.", "The remaining notes are on the crystal's structure and ground state.", "A real form can lie above another if it is made at high pressure or temperature. DFT can also misrank two forms, as r²SCAN puts rutile above anatase, and hcp Co above bcc."], "caution": "The crystal's structure or ground state is in some doubt; see the notes after the results.", "values": {"resistivity_300K_microohm_cm": null}, "structure": {"origin_choice": 2, "cell": {"a": 7.7}, "sites": [["Sr", "8a", 0.125, 0.125, 0.125], ["Ir", "16d", 0.5, 0.5, 0.5]], "relaxed_in": "r²SCAN", "starting_structure": "a calculated one from the Materials Project"}, "ground_state": {"method": "r²SCAN", "program": "dft", "energy_above_hull_meV_per_atom": 52, "magnetic_order": "ferromagnetic"}, "notes_on_the_results": {"notes": ["No value is given. The ground state has moments, which a run in PBEsol didn't keep, and this calculation is of the crystal without them.", "In r²SCAN it has an imaginary harmonic phonon, of 4.7i meV at Γ. The crystal may distort, or be held by its atoms' own motion, or the functional may be wrong. A mode this small can also come from too few k-points. Over the three modes of that frequency, Ir has 84% of the atoms' mean square displacement and Sr 16%. Of the mean square motion between Ir and its nearest neighbours (Ir), 50% is along the bonds and the rest across them.", "The remaining notes are on the crystal's structure and ground state.", "The crystal lies 52 meV per atom above another structure of this formula, one from our own calculations in space group P4_132.", "DFT often gives a metal weak moments that the real one lacks, so this one's may not be real.", "Spin–orbit coupling takes the ground state's density of states at the Fermi level from 0.63 to 0.91 per eV per atom. So large a change may come from a sharp peak, and is then unreliable.", "Spin–orbit coupling takes the ground state's largest spin moment from 0.26 to 0.15 μB."]}, "run_times": {"this_property": ["r²SCAN single point, 2 runs (6 atoms): 4 s (5×5×5 k-mesh) and 8 s (9×9×9 k-mesh) on 4 vCPUs (AMD EPYC).", "r²SCAN relaxation (6 atoms, 7×7×7 k-mesh, 4 steps): 8 s on 4 vCPUs (AMD EPYC).", "r²SCAN DFPT electron–phonon coupling with its ground state, Boltzmann resistivity and Eliashberg equations, stopped early after an imaginary phonon (6 atoms, 432 k-points, 16-point q-mesh): 74 s on 16 vCPUs (AMD EPYC).", "Together these used 21 vCPU-minutes."]}}